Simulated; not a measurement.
{"formula": "Zr2Ir2Zn", "space_group": "Immm", "property": "orbital make-up of the electronic states", "method": {"name": "r²SCAN, with Löwdin's projections of the states", "program": "our DFT code", "known_error": "In our tests on 61 crystals, our DFT code and VASP agreed within 0.05 eV on a centre and 1 point on a share nine times in ten, but another choice of orbitals often changes a share by 10 to 60% of itself, and typically moves a centre by 0.1 eV, or by 0.3 for an early metal's d and 0.7 for a metal's p."}, "notes": ["Our DFT code projects the states on free atoms' orbitals, made orthogonal by Löwdin's method, and our own script averages over energy, so counts and shares are approximate.", "A shell's centre is the mean energy of the middle 80% of its filled states, over all its element's atoms, and its marks are the means around their 10% and 90% points. Its count includes its share of the bonds, so a formally empty shell has one too.", "In our tests against measurement (in arXiv:1505.05245 and arXiv:2007.11150), r²SCAN put the d states of Zn and Cd 1.6 to 3.2 eV too high.", "Energies are from the Fermi level, and states are counted down to −12 eV, or −17 for Zr 4d and Zn 3d. A shell may have gaps between its marks, so its centre is a mean and needn't be a level. Weight in a distant band can pull a mark far out, and the centre too.", "Densities of states are of both spins, and are converged to about 5%, except beside narrow peaks and in dips. Those at the Fermi level are averaged over about 0.1 eV, so beside a steep edge they take in its tail.", "The rest of the states lies in shells that aren't named, such as most elements' outer s, or in no orbital, as between the atoms. Most metals' empty p shells aren't projected on, so their neighbours' counts and shares take in part of that weight.", "These states are calculated without spin–orbit coupling, which would split Ir 5d."], "structure": {"cell": {"a": 4.186, "b": 5.597, "c": 7.628}, "sites": [["Zr", "4i", 0, 0, 0.3015], ["Ir", "4g", 0, 0.2626, 0], ["Zn", "2b", 0, 0.5, 0.5]], "relaxed_in": "r²SCAN", "starting_structure": "a calculated one, made by putting other elements into a structure from the Materials Project or the Crystallography Open Database and relaxing it with the learned potential PET-OMat"}, "values": {"filled_shells": {"Zr 4d": {"electrons_per_atom": 3.0, "centre_eV": -2.67, "lower_mark_eV": -5.2, "upper_mark_eV": -0.3}, "Ir 5d": {"electrons_per_atom": 8.1, "centre_eV": -3.13, "lower_mark_eV": -4.8, "upper_mark_eV": -1.3}, "Zn 3d": {"electrons_per_atom": 9.9, "centre_eV": -7.42, "lower_mark_eV": -7.6, "upper_mark_eV": -6.8}}, "states_at_the_fermi_level_per_eV_per_atom": 0.84, "mean_states_per_eV_per_atom_in_ranges_from_the_fermi_level": {"−1.5 to 0 eV": 0.63, "−0.3 to 0 eV": 0.67, "0 to 0.3 eV": 0.72, "0 to 1.5 eV": 0.69}, "shares_at_the_fermi_level_percent": {"Zr 4d": 60, "Ir 5d": 21, "the rest": 19}, "states_at_the_fermi_level_per_eV_per_atom_of_its_element": {"Zr 4d": 1.26, "Ir 5d": 0.43, "Zn 3d": 0.02}}, "ground_state": {"method": "r²SCAN", "program": "our DFT code", "energy_above_hull_meV_per_atom": 81, "magnetic_order": "none"}, "notes_on_the_results": {"notes": ["Within 1.5 eV of the Fermi level the density of states, per eV and atom and averaged over about 0.1 eV, is highest (0.97) at +1.10 eV. Within 1.5 eV of the Fermi level it is lowest (0.44) at +0.55 eV."]}, "run_times": {"this_property": ["Our DFT code, r²SCAN single point with density of states (5 atoms, 11×11×11 k-mesh, 20×20×20 k-mesh for the density of states): 27 s on 16 vCPUs (AMD EPYC)."]}}